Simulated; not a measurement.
{"formula": "Bi2S6O21", "space_group": "P-1", "property": "band gap", "method": {"name": "HSE06, without phonons or spin–orbit coupling, but for the values that name the coupling", "program": "dft", "known_error": "In our tests on 56 compounds of Tl, Pb or Bi, HSE06 without spin–orbit coupling missed the measured gap by 0.5 eV on average, and was usually too wide."}, "notes": ["The change that spin–orbit coupling makes to the gap is from HSE06 made self-consistent with it.", "HSE06's band edges weren't searched for again with the coupling, so its gap with that may really be narrower.", "In our tests on 16 gaps under 4 eV, HSE06 with the coupling was 0.2 eV narrower than measured on average, and it can be 1 eV narrower in an ionic crystal.", "Coordinates of k are in the reciprocal axes of the conventional cell."], "caution": "The crystal's structure or ground state is in some doubt; see the notes after the results.", "structure": {"cell": {"a": 6.623, "b": 10.239, "c": 11.66, "alpha": 90.78, "beta": 96.42, "gamma": 94.46}, "sites": [["Bi", "2i", 0.0821, 0.0927, 0.2639], ["Bi", "2i", 0.3326, 0.4138, 0.7196], ["S", "2i", 0.0812, 0.8112, 0.4512], ["S", "2i", 0.1413, 0.445, 0.2375], ["S", "2i", 0.172, 0.1672, 0.9297], ["S", "2i", 0.2023, 0.6686, 0.9063], ["S", "2i", 0.4268, 0.0694, 0.7733], ["S", "2i", 0.4586, 0.7022, 0.5398], ["O", "2i", 0.0028, 0.9106, 0.1304], ["O", "2i", 0.0054, 0.5087, 0.6904], ["O", "2i", 0.0236, 0.422, 0.1108], ["O", "2i", 0.0314, 0.8035, 0.569], ["O", "2i", 0.0747, 0.2476, 0.6344], ["O", "2i", 0.16, 0.9409, 0.42], ["O", "2i", 0.1761, 0.7761, 0.8259], ["O", "2i", 0.1834, 0.1666, 0.0529], ["O", "2i", 0.206, 0.2969, 0.8826], ["O", "2i", 0.2148, 0.3203, 0.2734], ["O", "2i", 0.2256, 0.703, 0.0254], ["O", "2i", 0.2433, 0.0081, 0.707], ["O", "2i", 0.2609, 0.7162, 0.442], ["O", "2i", 0.306, 0.5423, 0.2217], ["O", "2i", 0.3455, 0.5789, 0.8708], ["O", "2i", 0.3702, 0.0881, 0.9049], ["O", "2i", 0.3736, 0.6258, 0.6294], ["O", "2i", 0.4087, 0.0141, 0.2096], ["O", "2i", 0.4178, 0.3733, 0.5282], ["O", "2i", 0.4577, 0.1683, 0.426], ["O", "2i", 0.4846, 0.1992, 0.7338]], "relaxed_in": "r²SCAN", "starting_structure": "a calculated one from the Materials Project"}, "values": {"band_gap_eV": 5.95, "gap_type": "indirect", "valence_top_at": "zone-boundary point k = (0.5, 0, −0.5)", "conduction_bottom_at": "Γ", "least_direct_gap_eV": 5.99, "least_direct_gap_at": "Γ", "band_gap_with_spin_orbit_eV": 4.77, "gap_type_with_spin_orbit": "direct, or nearly so", "least_direct_gap_with_spin_orbit_eV": 4.77}, "ground_state": {"method": "r²SCAN", "program": "dft", "energy_above_hull_meV_per_atom": 0, "band_gap_eV": 4.92, "band_gap_with_spin_orbit_eV": 3.78, "magnetic_order": "none"}, "notes_on_the_results": {"notes": ["The remaining notes are on the crystal's structure and ground state.", "The ground state's band edges weren't searched for again with spin–orbit coupling, so its gap with that may be too wide."]}, "run_times": {"this_property": ["HSE06 single point with band energies (58 atoms, 8 k-points, bands at 2 k-points): 48 s on 32 vCPUs (AMD EPYC).", "HSE06 single point with band energies (58 atoms, 6 k-points, bands at 2 k-points): 46 s on 16 vCPUs (AMD EPYC).", "HSE06+SOC single point with band energies (58 atoms, 6 k-points, bands at 2 k-points): 9.4 min on 32 vCPUs (Intel Xeon).", "Together these used 5.7 vCPU-hours."]}}